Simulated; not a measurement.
{"formula": "BeO", "space_group": "P4_2/mnm", "property": "Bader charges", "method": {"name": "r²SCAN, with Bader's analysis of the density", "program": "our DFT code", "known_error": "In our tests on over 100 crystals, our DFT code's and VASP's mean charges of an element differed by 0.01 e in the median, and by about 0.3 e at most, in perchlorates, where our DFT code's match a calculation with all the electrons."}, "notes": ["A Bader charge is not an oxidation state: in a salt it's usually smaller, and in an alloy it also counts how the atoms share the space.", "Our own script averages the atoms' charges, and gives any maximum of the density on a bond between two like atoms of a non-metal or metalloid to those atoms.", "The remaining notes are on the crystal's structure and ground state.", "A real form can lie above another if it is made at high pressure or temperature. DFT can also misrank two forms, as r²SCAN puts rutile above anatase, and hcp Co above bcc.", "The gap in r²SCAN is typically 20 to 30% too narrow, by our tests."], "caution": "The crystal's structure or ground state is in some doubt; see the notes after the results.", "values": {"mean_charges_e": {"Be": 1.76, "O": -1.76}, "mean_basin_volumes_Å3": {"Be": 1.4, "O": 12.9}}, "structure": {"cell": {"a": 4.604, "c": 2.683}, "sites": [["Be", "4f", 0.1733, 0.1733, 0], ["O", "4g", 0.1888, 0.8112, 0]], "relaxed_in": "r²SCAN", "starting_structure": "a calculated one from the Materials Project"}, "ground_state": {"method": "r²SCAN", "program": "our DFT code", "energy_above_hull_meV_per_atom": 15, "magnetic_order": "none"}, "notes_on_the_results": {"notes": ["The remaining notes are on the crystal's structure and ground state.", "The crystal lies 15 meV per atom above another structure of this formula, a measured one (COD 9008861) in space group P6_3mc."]}, "run_times": {"this_property": ["Our DFT code, r²SCAN single point with Bader charges (8 atoms, 648 k-points): 4 s on 4 vCPUs (AMD EPYC)."]}}